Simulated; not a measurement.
{"formula": "Mg8Zn2Al", "space_group": "Immm", "property": "relaxed structure and formation energy", "method": {"name": "r²SCAN", "program": "dft", "known_error": "On alloys and other crystals with few anions or none in our tests, it missed measured formation enthalpies by 0.05 eV per atom and volumes by 1.5% on average. Its competing phases and elements may have used any of our builds. Put on one zero, their energies agreed within 0.13 meV per atom in nine of ten, but about one magnetic run in fifty ended in another state."}, "notes": ["A learned potential took the relaxation's first steps, and DFT finished it. No distortion of lower symmetry was looked for, except any that an order of spins or orbitals brings, so the crystal may be unstable against one.", "The hull is built from a list of measured and predicted phases of these elements, in the same method. Most of those were relaxed by a learned potential and then loosely by DFT, which in a few left the potential's cell as it was.", "The states at the Fermi level are averaged over about 0.1 eV.", "A label such as Mg1 counts that element's sites, in the structure's order.", "The formation energy is relative to hcp Mg, hcp Zn and fcc Al.", "Our list of phases has no other structure of this formula, so none was compared."], "structure": {"cell": {"a": 4.519, "b": 7.242, "c": 13.625}, "sites": [["Mg", "4g", 0, 0.2947, 0], ["Mg", "4i", 0, 0, 0.1558], ["Mg", "8l", 0, 0.2228, 0.34], ["Zn", "4j", 0.5, 0, 0.3154], ["Al", "2b", 0, 0.5, 0.5]], "relaxed_in": "r²SCAN", "before_relaxation": {"source": "a calculated one from the Alexandria database", "space_group": "Immm", "cell": {"a": 4.528, "b": 7.349, "c": 13.699}, "sites": [["Mg", "4g", 0, 0.2961, 0], ["Mg", "4i", 0, 0, 0.1547], ["Mg", "8l", 0, 0.2205, 0.3412], ["Zn", "4j", 0.5, 0, 0.3132], ["Al", "2b", 0, 0.5, 0.5]]}}, "values": {"formation_energy_eV_per_atom": -0.013, "energy_above_hull_meV_per_atom": 38, "cohesive_energy_eV_per_atom": 1.85, "band_gap_eV": 0.0, "states_at_fermi_level_per_eV_per_atom": 0.31, "unenhanced_sommerfeld_coefficient_mJ_per_K2_per_mol_of_atoms": 0.73, "density_g_per_cm3": 2.62, "volume_Å3_per_atom": 20.27, "magnetic_order": "none", "dimensions_of_bonding": 3, "is_polar": false, "nearest_neighbours_Å": {"Mg–Zn": 2.8, "Mg–Al": 2.96, "Mg–Mg": 2.97}, "neighbours": {"Mg1": "2 Zn at 2.92 Å, 7 Mg (1 at 2.97, 2 at 3.01 and 4 at 3.14 Å) and 2 Al at 3.11 Å", "Mg2": "8 Mg (2 at 2.98, 2 at 3.01 and 4 at 3.02 Å), 2 Al at 3.10 Å and 2 Zn at 3.14 Å [cuboctahedron]", "Mg3": "3 Zn (2 at 2.80 and 1 at 2.92 Å), 1 Al at 2.96 Å and 8 Mg at 2.98 to 3.36 Å", "Zn": "10 Mg (4 at 2.80, 4 at 2.92 and 2 at 3.14 Å)", "Al": "12 Mg (4 at 2.96, 4 at 3.10 and 4 at 3.11 Å) [cuboctahedron]"}, "lowest_mixture_of_other_formulas": [{"formula": "Mg3Zn2Al", "space_group": "Fd-3m", "share_of_atoms": 0.545, "formation_energy_eV_per_atom": -0.094, "structure_is_by_analogy": true}, {"formula": "Mg", "share_of_atoms": 0.455}], "energy_above_that_mixture_meV_per_atom": 38}, "notes_on_the_results": {"notes": ["No moments survive from a start with parallel spins."]}, "run_times": {"relaxation_and_ground_state": ["The learned potential PET-MAD, first guess at the structure, which DFT may not use (11 atoms): 11 s on 4 vCPUs (AMD EPYC).", "r²SCAN single point, 4 runs (11 atoms): from 9 s (135 k-points, light settings) to 20 s (432 k-points) on 4 vCPUs (Intel Xeon), summing to 60 s.", "r²SCAN relaxation, 2 runs (11 atoms): 10 s (192 k-points, 5 steps) and 10 s (432 k-points, 4 steps) on 16 vCPUs (AMD EPYC).", "r²SCAN single point with band energies (11 atoms, 192 k-points, bands at 175 k-points): 11 s on 16 vCPUs (AMD EPYC).", "Together these used 13 vCPU-minutes."]}}